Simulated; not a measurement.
{"formula": "Bi2Si3O9", "space_group": "P6_3/m", "property": "point defect", "of": {"defect": "interstitial Si"}, "method": {"name": "HSE06 supercell at one k-point, with the atoms held where r²SCAN left them after a search in PBEsol, and corrected for its size", "program": "VASP 6.6.1, with our DFT code for the band gap and the permittivities, and pydefect 0.10.1 for the correction", "known_error": "This sort of defect wasn't checked systematically, but donors' levels deeper than 0.1 eV were 0.3 eV from measured ones on average, and anion vacancies' 0.5 eV."}, "notes": ["Charges from +4 to −4 were calculated, in a supercell of 84 atoms whose images lie 9.5 Å apart. There, at one mean-value k-point, away from Γ, VASP relaxed 33 defect structures with PBEsol, and then, with r²SCAN, the best at each charge that the defect held. A relaxation stops, often at its first step in the second functional, once it is predicted to gain under 4 meV more in the first or 8 meV in the second, and that gain is counted. One that runs out of steps may have up to 50 meV left. The size correction (after Kumagai and Oba) uses a static permittivity of 7.3 to 11.1 by axis.", "Each charge's spin was chosen at a k-point that splits degenerate levels, and in PBEsol unless another came close there, so a higher one may be the true one. Only its likeliest places were calculated, so a lower one may have been missed. Only the nearest neighbours are listed, so longer bonds may be left out.", "The remaining notes are on the crystal's structure and ground state.", "With spin–orbit coupling a gap in r²SCAN is usually too narrow, so it needn't be nearer the real one than the gap without."], "caution": "Some of these results are doubtful; see the notes after them.", "values": {"host_band_gap_eV": 5.09, "stable_charges": null, "transition_levels": [{"charges": "+4/+3", "above_valence_band_eV": 2.77, "below_conduction_band_eV": 2.32}, {"charges": "+3/+2", "above_valence_band_eV": 2.82, "below_conduction_band_eV": 2.26}, {"charges": "+2/+1", "above_valence_band_eV": 3.32, "below_conduction_band_eV": 1.77}, {"charges": "+1/-1", "above_valence_band_eV": null, "below_conduction_band_eV": null}, {"charges": "-1/-2", "above_valence_band_eV": 4.79, "below_conduction_band_eV": 0.29}, {"charges": "-2/-3", "above_valence_band_eV": 4.89, "below_conduction_band_eV": 0.2}]}, "structure": {"cell": {"a": 6.844, "c": 9.51}, "sites": [["Bi", "4f", "1/3", "2/3", 0.0252], ["Si", "6h", 0.2793, 0.0653, 0.25], ["O", "6h", 0.0565, 0.8102, 0.25], ["O", "12i", 0.0787, 0.6632, 0.6086]], "relaxed_in": "r²SCAN", "starting_structure": "a calculated one from the Materials Project"}, "ground_state": {"method": "r²SCAN", "program": "our DFT code", "energy_above_hull_meV_per_atom": 3, "magnetic_order": "none"}, "notes_on_the_results": {"notes": ["VASP then ran HSE06 on eight of the defect's structures and on the perfect cell, with the atoms held. Those are the states that were stable in r²SCAN or might become so, and the hybrid hasn't tested any other charge. The valence-band top is the perfect cell's highest level, moved by r²SCAN's step from its k-point to the true top, and the gap of 5.1 eV is HSE06's by our DFT code. These values leave out spin–orbit coupling, which narrows the ground state's gap by 0.31 eV.", "The study in r²SCAN has these doubts. The closed shell at a charge of 0 came out unstable beside a stable open one, from whose structure it wasn't started. So a lower form or spin of it may have been missed, and its energy and levels aren't settled. The hybrid ran only on its structures, so a level beside a charge of 0 isn't settled here either.", "As the Fermi level rises through the gap, the defect's charge seems to go from +4 to +3, then +2, then +1, then −1, then −2, then −3. (+4/+3) lies 2.77 eV above the valence-band top and 2.32 eV below the conduction-band bottom. (+3/+2) lies 2.82 eV above the valence-band top and 2.26 eV below the conduction-band bottom. (+2/+1) lies 3.32 eV above the valence-band top and 1.77 eV below the conduction-band bottom. (+1/−1) isn't settled, and came out 4.25 eV above the valence-band top and 0.84 eV below the conduction-band bottom. It takes more than one electron at once (negative U), and there the charge 0 lies 0.33 eV higher. (−1/−2) lies 4.79 eV above the valence-band top and 0.29 eV below the conduction-band bottom. (−2/−3) lies 4.89 eV above the valence-band top and 0.20 eV below the conduction-band bottom.", "Counting from the valence-band top, the study from r²SCAN's energies, in the same gap, has (+4/+2) at 2.68 eV; (+2/+1) at 3.30 eV; (+1/−1) at 4.20 eV; (−1/−2) at 4.77 eV; (−2/−3) at 4.83 eV. Not all of that study's levels are settled.", "At a charge of +2, it has 3 O at 1.79 Å, and 3 O atoms have moved 0.8 to 1.0 Å off their sites. At a charge of +1, with one unpaired electron and 79% of the atoms' spin on one Bi, it has 3 O at 1.74 to 1.80 Å, and 2 O atoms have moved 1.1 Å off their sites. At a charge of +3, with one unpaired electron and 69% of the atoms' spin on one Bi, it has 4 O at 1.61 to 1.65 Å, and 2 O atoms have moved 1.2 to 1.3 Å off their sites. At a charge of +4, it has 4 O at 1.61 to 1.66 Å, and 2 O atoms have moved 1.1 to 1.3 Å off their sites. At a charge of −1, with one unpaired electron and 74% of the atoms' spin on three Bi, it has 3 O at 1.75 Å, and 3 O atoms have moved 0.9 to 1.1 Å off their sites.", "That near the conduction-band bottom, and at so high a charge, (−1/−2) and (−2/−3) may not lie in the gap at all, given the error of the correction for the cell's size.", "In r²SCAN another spin lay about as low at a charge of −1. The hybrid wasn't run with that spin, so such a charge may be more stable than it seems here.", "The charges +3 and −2 are stable by 0.05 eV at most, which is within this method's error, so they may not all be stable. In the study in r²SCAN, the last electron at a charge of −2 and −3 is bound hardly more deeply, if at all, than one that traps itself in the perfect crystal, which gains 0.46 eV with its self-interaction avoided. So it may belong or pass to the host, and those charges may not be stable. In such a compound of Bi, HSE06's gap may be too wide as well as too narrow, and the levels' depths err with it.", "The remaining notes are on the crystal's structure and ground state.", "Without spin–orbit coupling, a wide gap in r²SCAN of an oxide of Bi is typically within about 10% of the measured edge of absorption."]}, "run_times": {"this_property": ["Our DFT code, r²SCAN single point (28 atoms, 48 k-points): 11 s on 4 vCPUs (AMD EPYC).", "Our DFT code, r²SCAN single point (28 atoms, 144 k-points): 8 s on 16 vCPUs (AMD EPYC).", "Our DFT code, HSE06 single point (28 atoms, 18 k-points): 41 s on 16 vCPUs (AMD EPYC).", "Our DFT code, r²SCAN single point with band energies (28 atoms, 75 k-points, bands at 4 k-points): 20 s on 4 vCPUs (AMD EPYC).", "Our DFT code, r²SCAN DFPT Γ-point phonons, permittivity and Born charges with their ground state (28 atoms, 48 k-points, further k-points of its own for the field's response): 85 s on 16 vCPUs (Intel Xeon).", "pydefect, finite-size charge corrections, 45 runs: 2 to 3 s each on 4 vCPUs, summing to 1.7 min.", "Its runs, timed or not, include those on the perfect crystal, and the semilocal search for the defect's structures."]}}